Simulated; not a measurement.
{"formula": "BaCuF6", "space_group": "R-3m", "property": "optical response and colour of a metal", "method": {"name": "r²SCAN", "program": "dft", "known_error": "In our tests on 21 metals, its reflectance near 633 nm missed the measured one by 4 percentage points in the median, but by 19 to 28 in copper, TiN and AuAl₂, and in an earlier test by 38 in VN."}, "notes": ["The spectrum is that of independent particles, without local fields or spin–orbit coupling. The free electrons' damping isn't calculated, but taken as 0.1 eV. The transitions between bands are smeared by 0.1 eV, and their lifetimes, which would smooth peaks and dips, are left out.", "A reflectance is a flat surface's at normal incidence, and the colour is that of its mirror reflection in daylight. They and ε are means over polarisations. The film is free-standing and has that mean ε, and the sunlight is AM1.5G. The sphere is far smaller than the wavelength, and a value for a range is a mean over photon energy.", "These are the figures of the magnetic order that is given, and can change much with that order. The plasma energy and colour can be far off if the moments are false.", "The lowest plasmon is taken as the first energy at which ε₁ rises through zero with an ε₂ under 2, or under 5 if that zero is sharp. The strongest peak of energy loss can lie far higher.", "The remaining notes are on the crystal's structure and ground state.", "Without a U, r²SCAN can turn an insulating oxide or halide with moments into a metal.", "r²SCAN can give a metal moments that are too large, or that the real one lacks, and can choose the wrong order."], "caution": "The crystal's structure or ground state is in some doubt; see the notes after the results.", "structure": {"cell": {"a": 7.373, "c": 6.968}, "sites": [["Ba", "3a", 0, 0, 0], ["Cu", "3b", 0, 0, 0.5], ["F", "18h", 0.114, 0.886, 0.6572]], "relaxed_in": "r²SCAN", "starting_structure": "a calculated one, made by putting other elements into a structure from the Materials Project or the Crystallography Open Database and relaxing it with the learned potential PET-OMat"}, "values": {"unscreened_plasma_energy_of_free_electrons_eV": 1.34, "least_unscreened_plasma_energy_over_polarisations_eV": 1.17, "polarisation_of_plasmon_and_onset": "along c", "lowest_plasmon_eV": 0.86, "interband_onset_eV": null, "width_of_clear_window_above_plasmon_eV": 0.26, "reflectance_percent": {"450 nm": 16, "550 nm": 14, "633 nm": 13, "650 nm": 12}, "permittivity_at_633_nm": {"ε1": 3.8, "ε2": 1.6}, "interband_ε2": {"0.5 eV": 0.05, "0.75 eV": 0.06, "1 eV": 0.5, "1.25 eV": 0.83, "1.5 eV": 1.2, "2 eV": 1.6, "3 eV": 2.1, "5 eV": 0.74}, "colour_CIELAB": {"L*": 43, "a*": 0, "b*": -2, "C*": 2}, "sunlight_absorbed_by_an_opaque_piece_percent": 85, "daylight_through_a_10_nm_film_percent": 79, "width_of_hyperbolic_range_eV": 0.11, "absorption_of_a_small_sphere_in_water_um2_per_um3": {"400 to 700 nm": 11, "700 to 1350 nm": 3.4}, "mean_interband_ε2_from_800_to_2500_nm": 0.51}, "ground_state": {"method": "r²SCAN", "program": "dft", "energy_above_hull_meV_per_atom": 11, "magnetic_order": "ferromagnetic", "kind_of_order_is_decided_in_this_method": false}, "notes_on_the_results": {"notes": ["The free electrons' plasma energy is 1.34 eV (1.2 across c and 1.6 along c). The plasmon is given for light polarised along c, where the crystal conducts best. With the transitions between bands, the lowest plasmon lies at 0.86 eV, where that polarisation's ε₁ rises through zero and ε₂, with the free electrons' part, is 0.46. By axis, the lowest plasmons are: 0.67 eV across c and 0.86 eV along c.", "Up to 8 eV, the mean ε₂ of the transitions between bands has local peaks of 3.0 at 2.8 eV and 4.1 at 4.2 eV. For light polarised along c, the ε₂ of the transitions between bands is already over 1 at 0.3 eV, the lowest energy that is looked at, so no onset is given. But it falls under 1 higher up. Counting only energies below 5 eV, it stays there longest from 0.41 eV, and that stretch ends at 1.12 eV. It stays under 1 from the plasmon up to 1.12 eV, which is a clear window of 0.26 eV.", "Between 0.5 and 5 eV, a small sphere of it in water absorbs with its most prominent peak at 4.85 eV, where its cross-section for each volume is 140 μm² per μm³ and ε is −1.8 + 1.4i. The sphere's plasmon needs ε₁ near −3.5 and a small ε₂.", "From 0.71 eV to 0.82 eV the crystal is hyperbolic: ε₁ is negative for one polarisation and positive for another, and in both larger in size than ε₂. The loss matters least at 0.76 eV, where ε is 1.1 + 0.40i across c and −1.5 + 0.60i along c. Its lower end is set by the positive ε₁, and just beyond it ε is 0.37 + 0.43i across c. Its upper end is set by the negative ε₁, and just beyond it ε is −0.37 + 0.49i along c.", "The remaining notes are on the crystal's structure and ground state.", "The magnetic order is undecided, since the lowest states are too close to rank with confidence.", "The Cu ions lie on a symmetry axis and, by a rough count from the net moment, may have their d level partly filled. Uniform strains that split it led to no clearly lower state, but no run started from a Jahn–Teller distortion that alternates from ion to ion. So r²SCAN could have missed a gap that needs such a distortion, or an order of the orbitals or charges."]}, "run_times": {"this_property": ["r²SCAN single point with independent-particle optics (8 atoms, 10×10×10 k-mesh, 40 empty bands, spin-polarised): 3.2 min on 16 vCPUs (AMD EPYC)."]}}